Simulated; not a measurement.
{"formula": "CaVGe3", "space_group": "P6_3/mmc", "property": "electric field gradients and quadrupole couplings", "method": {"name": "r²SCAN", "program": "dft", "known_error": "In our tests on 74 crystals, none a known magnet or with a U, 83 quadrupole couplings lay typically 10% from the measured ones, but small ones can be far off, and in four salts with nearly degenerate d orbitals Fe's Mössbauer splittings were mostly 1.6 to 3 times too large."}, "notes": ["The gradients are for atoms at rest. Vzz is the tensor's principal value of largest size. A coupling is the size of eQVzz/h, for the isotope's tabulated quadrupole moment Q (Stone, IAEA, INDC(NDS)-0833, 2021).", "The gradients are those of the magnetic state, whose order, uneven filling of the orbitals or slight distortion can give a site a gradient or an asymmetry that the structure's symmetry forbids. Where it makes a site's atoms differ, the largest is given. An NQR line leaves out the hyperfine field of that order, which would split it."], "caution": "Some of these results are doubtful; see the notes after them.", "structure": {"cell": {"a": 6.152, "c": 5.693}, "sites": [["Ca", "2c", "1/3", "2/3", 0.25], ["V", "2a", 0, 0, 0], ["Ge", "6h", 0.8047, 0.6094, 0.25]], "relaxed_in": "r²SCAN", "starting_structure": "a calculated one from the Alexandria database"}, "values": {"sites": {"Ca": {"Vzz_1e21_V_per_m2": 0.44, "asymmetry": 0.08, "isotope": "43Ca", "quadrupole_coupling_size_MHz": 0.434, "highest_NQR_line_MHz": 0.093}, "V": {"Vzz_1e21_V_per_m2": -3.14, "asymmetry": 0.05, "Vzz_axis": "along c", "isotope": "51V", "quadrupole_coupling_size_MHz": 3.95, "highest_NQR_line_MHz": 0.846}, "Ge": {"Vzz_1e21_V_per_m2": 3.4, "asymmetry": 0.08, "isotope": "73Ge", "quadrupole_coupling_size_MHz": 16.1, "highest_NQR_line_MHz": 2.68}}}, "ground_state": {"method": "r²SCAN", "program": "dft", "energy_above_hull_meV_per_atom": 69, "magnetic_order": "antiferromagnetic", "kind_of_order_is_decided_in_this_method": false}, "notes_on_the_results": {"notes": ["Among the atoms of V, Vzz lies along 2 different directions.", "By Löwdin's projections, V's d orbitals hold 4.01 electrons, and dxy + dx²−y² − (dxz + dyz)/2 − dz² is −0.09, with z along the axis of Vzz. These counts move charge from anions to cations, so they compare only between sites with like neighbours, and to about 0.03 electron. A positive imbalance makes Vzz more positive, but uneven p orbitals, which aren't counted, often outweigh it.", "At Ca and Ge, a coarser mesh of k-points may change the gradient by up to a quarter, or by 0.04 × 10²¹ V/m² where it is small.", "The remaining notes are on the crystal's structure and ground state.", "The magnetic order is undecided, since the lowest states are too close to rank with confidence. Only some starts reach its moments, and DFT often gives such a metal moments that the real one lacks, so this one's may not be real."]}, "run_times": {"this_property": ["r²SCAN single point with electric field gradients, 2 runs (20 atoms, spin-polarised): 2.6 min (252 k-points) and 3.0 min (540 k-points) on 16 vCPUs.", "r²SCAN single point (20 atoms, 288 k-points, spin-polarised): 2.9 min on 16 vCPUs (AMD EPYC).", "Together these used 2.3 vCPU-hours."]}}